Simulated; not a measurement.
{"formula": "Rb2ZnBr4", "space_group": "Pnma", "property": "surface energy and band edges", "of": {"face": "(0 1 0)", "termination": "Br, with Rb2ZnBr2 at 1.93 Å beneath it as cut"}, "method": {"name": "r²SCAN+rVV10 on a slab, with HSE06 for the band edges that are marked so", "program": "dft", "known_error": "In our tests on ten faces, ionisation energies were on average 0.4 eV off in HSE06 and 0.8 in r²SCAN, and up to 1.1 and 1.7 too low (MgO), and seven faces' affinities 0.3 and 0.4 eV off on average, and up to 0.9 and 1.2; the surface energy is untested."}, "notes": ["The cut isn't flat, but goes round some atoms.", "The cut breaks 15.7 Rb–Br (3.46 to 3.91 Å) bonds per nm², for the two new faces together.", "The slab is bare and stoichiometric. A learned potential (PET-OMat) chose its cut and starting positions, from which r²SCAN+rVV10 relaxed it, with its middle held. A reconstruction may have been missed.", "The remaining notes are on the crystal's structure and ground state.", "The gap of a halide in r²SCAN+rVV10 is typically 25 to 35% too narrow, by our tests."], "structure": {"cell": {"a": 9.66, "b": 7.488, "c": 13.178}, "sites": [["Rb", "4c", 0.0207, 0.25, 0.1707], ["Rb", "4c", 0.3778, 0.25, 0.9163], ["Zn", "4c", 0.2741, 0.25, 0.5763], ["Br", "4c", 0.0205, 0.25, 0.9082], ["Br", "4c", 0.1849, 0.25, 0.4055], ["Br", "8d", 0.1746, 0.5079, 0.6548]], "relaxed_in": "r²SCAN+rVV10", "starting_structure": "a calculated one from the Materials Project", "slab": {"atoms": 84, "thickness_A": 22.5, "surface_cell": {"a": 9.66, "b": 13.18, "gamma": 90.0}}}, "values": {"surface_energy_J_per_m2": 0.18, "ionisation_energy_eV": 6.89, "electron_affinity_eV": 2.59, "ionisation_energy_hse06_eV": 7.37, "electron_affinity_hse06_eV": 2.41, "gap_at_face_eV": 4.3, "tensile_surface_stress_averaged_over_directions_N_per_m": -0.1, "outer_atoms_move_out_from_slab_middle_A": {"Br": -0.08}}, "ground_state": {"method": "r²SCAN+rVV10", "program": "dft", "energy_above_hull_meV_per_atom": 0, "magnetic_order": "none"}, "notes_on_the_results": {"notes": ["The remaining notes are on the crystal's structure and ground state.", "The crystal's relaxation began in space group Pna2_1 with 28 atoms in the primitive cell, and ended within 0.03 Å of the higher symmetry of space group Pnma."]}, "run_times": {"this_property": ["The learned potential PET-OMat, first guess at the structure, which DFT may not use (28 atoms): 11 s on 4 vCPUs (AMD EPYC).", "The learned potential PET-OMat, screening and relaxations of candidate slabs, 4 runs: from 1.9 min (at most 128 atoms, 1 face) to 7.9 min (at most 128 atoms, 12 faces) on 16 vCPUs, summing to 16 min.", "r²SCAN+rVV10 relaxation in a fixed cell, 8 runs (cell with vacuum): from 21 s (28 atoms, 6 k-points, 5 steps) to 4.4 min (84 atoms, 6 k-points, 9 steps) on 16 vCPUs, summing to 12 min.", "r²SCAN+rVV10 single point, 10 runs: from 16 s (28 atoms, 24 k-points) to 1.7 min (84 atoms, 6 k-points, cell with vacuum) on 16 vCPUs, summing to 8.5 min.", "r²SCAN+rVV10 single point, 3 runs (28 atoms): from 41 s (18 k-points) to 53 s (4 k-points, cell with vacuum) on 4 vCPUs (Intel Xeon), summing to 2.3 min.", "r²SCAN+rVV10 single point with band energies, 4 runs (cell with vacuum): from 1.8 min (84 atoms, 6 k-points, bands at 12 k-points) to 3.8 min (84 atoms, 6 k-points, bands at 17 k-points) on 16 vCPUs, summing to 10 min.", "r²SCAN+rVV10 single point with band energies, 2 runs (28 atoms, bands at 1 k-point): 28 s (8 k-points) and 42 s (12 k-points) on 4 vCPUs (Intel Xeon).", "HSE06 single point with band energies (28 atoms, 8 k-points, bands at 1 k-point): 39 s on 32 vCPUs (Intel Xeon).", "HSE06 single point, 2 runs (cell with vacuum): 30 s (28 atoms, 4 k-points) and 66 s (56 atoms, 2 k-points) on 16 vCPUs (AMD EPYC).", "Together these used 14 vCPU-hours.", "These runs were for 4 cuts of its faces together."]}}